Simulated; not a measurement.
{"formula": "CaPtF6", "space_group": "R-3", "property": "quasiparticle band gap", "method": {"name": "G₀W₀ from r²SCAN, without phonons or spin–orbit coupling, but for the values that name the coupling", "program": "dft", "known_error": "In our tests on nine compounds of Fe, Co, Ni, Ru or Pt without moments, whose gaps are under 3 eV, G₀W₀ from r²SCAN missed the measured gap by 0.25 eV on average, and was usually too wide."}, "notes": ["For the gap with spin–orbit coupling, each band edge is moved as the coupling moves it in r²SCAN.", "Excitons absorb light below this gap: in our calculations on halides by 0.1 eV in a network with a narrow gap, as in PbI₂, and by 0.5 to 2.3 eV where the gap is wide or the complexes are separate, as in NaCl, LiF and Cs₂TiBr₆.", "The DFT code gives the quasiparticle levels, and our own scripts extrapolate them in plane waves and k-points and interpolate them onto a denser mesh of k-points.", "Coordinates of k are in the reciprocal axes of the conventional cell."], "caution": "Some of these results are doubtful; see the notes after them.", "values": {"band_gap_eV": 7.1, "gap_type": "direct, or nearly so", "valence_top_at": "zone-boundary point k = (0, 0.5, 1)", "conduction_bottom_at": "zone-boundary point k = (0, 0.5, 1)", "least_direct_gap_eV": 7.1, "numerical_error_eV": 0.07, "quasiparticle_weight_at_valence_top": 0.8, "quasiparticle_weight_at_conduction_bottom": 0.82, "gap_between_the_same_states_in_r²SCAN_eV": 3.25, "gap_between_the_same_states_with_bare_exchange_eV": 15.0, "band_gap_with_spin_orbit_eV": 6.85, "gap_type_with_spin_orbit": "indirect, but nearly direct", "valence_top_with_spin_orbit_at": "zone-boundary point k = (0, 0, 1.5)", "least_direct_gap_with_spin_orbit_eV": 6.91}, "structure": {"cell": {"a": 5.222, "c": 14.867}, "sites": [["Ca", "3a", 0, 0, 0], ["Pt", "3b", 0, 0, 0.5], ["F", "18f", 0.0329, 0.3673, 0.2437]], "relaxed_in": "r²SCAN", "starting_structure": "a measured one from the Crystallography Open Database"}, "ground_state": {"method": "r²SCAN", "program": "dft", "energy_above_hull_meV_per_atom": 0, "band_gap_eV": 3.25, "band_gap_with_spin_orbit_eV": 2.99, "magnetic_order": "none"}, "notes_on_the_results": {"notes": ["Other k-points, in another valley or along a flat band, lie so near an edge in energy that whether the gap is direct is too close to tell. Taken at face value, the valence band is about as high at the zone-boundary point k = (0.5, 0, 0.5) as at the zone-boundary point k = (0, 0.5, 1), and the conduction band is 0.03 eV higher at a point near k = (0, 0.38, 0.43) than at the zone-boundary point k = (0, 0.5, 1).", "On 64 k-points, with the screening and the empty bands cut off at 100 eV, G₀W₀'s gap is an unconverged 6.96 eV. Extrapolating the mesh, from 32 and 64 points, changes that by −0.01 eV. Extrapolating the basis, by runs with harder PAW files and cutoffs of up to 260 eV on a coarser mesh, and by a remainder that is fitted to higher cutoffs in small cells, changes it by +0.15 eV. The numerical error is about ±0.07 eV, mostly from the basis.", "G₀W₀ more than doubles r²SCAN's gap, so it depends more than usual on that start. In our tests on 14 such crystals, a start from HSE06 gave 0.1 to 1.3 eV more, with a median of 0.45."]}, "run_times": {"this_property": ["G₀W₀@r²SCAN quasiparticle energies with their ground state, 6 runs (8 atoms): from 6 s (4 k-points, 301 bands, 100 eV screening cutoff) to 27 s (4×4×4 k-mesh, 301 bands, 100 eV screening cutoff) on 4 vCPUs, summing to 85 s.", "r²SCAN single point with band energies (8 atoms, 98 k-points, bands at 8 k-points): 6 s on 4 vCPUs (AMD EPYC).", "r²SCAN+SOC single point with band energies (8 atoms, 98 k-points, with a search for the band edges over many further k-points): 9 s on 16 vCPUs (AMD EPYC).", "Together these used 8.5 vCPU-minutes."]}}